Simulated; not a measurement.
{"formula": "Sr4MgZn", "space_group": "P4/mmm", "property": "Bader charges", "method": {"name": "r²SCAN, with Bader's analysis of the density", "program": "our DFT code", "known_error": "In our tests on over 100 crystals, our DFT code's and VASP's mean charges of an element differed by 0.01 e in the median, and by about 0.3 e at most, in perchlorates, where our DFT code's match a calculation with all the electrons."}, "notes": ["Sites are numbered by element in the order of the structure's list, and are given only where an element's atoms differ by 0.05 e or more.", "A Bader charge is not an oxidation state: in a salt it's usually smaller, and in an alloy it also counts how the atoms share the space.", "Our own script averages the atoms' charges, and gives any maximum of the density on a bond between two like atoms of a non-metal or metalloid to those atoms.", "Electrons between the atoms, as in an electride, count as an atom's unless the density has a maximum there."], "structure": {"cell": {"a": 4.055, "c": 14.702}, "sites": [["Sr", "2g", 0, 0, 0.3745], ["Sr", "2h", 0.5, 0.5, 0.1475], ["Mg", "1a", 0, 0, 0], ["Zn", "1d", 0.5, 0.5, 0.5]], "relaxed_in": "r²SCAN", "starting_structure": "a calculated one from the Open Quantum Materials Database"}, "values": {"mean_charges_e": {"Sr": 0.93, "Mg": -1.82, "Zn": -1.89}, "charges_of_unlike_sites_e": {"Sr1": 0.98, "Sr2": 0.88}, "mean_basin_volumes_Å3": {"Sr": 32.1, "Mg": 61.5, "Zn": 51.9}}, "ground_state": {"method": "r²SCAN", "program": "our DFT code", "energy_above_hull_meV_per_atom": 25, "magnetic_order": "none"}, "run_times": {"this_property": ["Our DFT code, r²SCAN single point with Bader charges (6 atoms, 392 k-points): 19 s on 4 vCPUs (AMD EPYC)."]}}